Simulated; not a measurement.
{"formula": "C26H26F2O2Ti", "space_group": "C2", "property": "effective masses", "method": {"name": "r²SCAN+rVV10 without spin–orbit coupling or phonons, as the bare bands' conductivity masses, averaged over each edge's carriers at 300 K", "program": "The DFT code and BoltzTraP2 26.3.1"}, "notes": ["A carrier's mass is the harmonic mean over directions.", "The distance to the next band is the least at one k-point, among the states within 0.1 eV of the edge.", "A density-of-states mass gives the effective density of states at 300 K, and can lie under the conductivity mass where a band isn't parabolic.", "Values are capped at 50 mₑ. A heavier mass is only rough, and the interpolation's noise can make it far too light.", "Coordinates of k are in the reciprocal axes of the conventional cell.", "The remaining notes are on the crystal's structure and ground state.", "In a crystal of molecules, the gap in r²SCAN+rVV10 was typically 35 to 45% narrower than by G₀W₀ in our tests."], "structure": {"cell": {"a": 20.609, "b": 5.613, "c": 8.891, "beta": 91.21}, "sites": [["Ti", "2a", 0, -0.0019, 0], ["H", "4c", 0.049, 0.5791, 0.8097], ["H", "4c", 0.0528, 0.0816, 0.5335], ["H", "4c", 0.0586, 0.2285, 0.2818], ["H", "4c", 0.068, 0.5332, 0.0702], ["H", "4c", 0.0866, 0.194, 0.7016], ["H", "4c", 0.0786, 0.6529, 0.4573], ["H", "4c", 0.1354, 0.9372, 0.1298], ["H", "4c", 0.1675, 0.3541, 0.4469], ["H", "4c", 0.1653, 0.3716, 0.0202], ["H", "4c", 0.1814, 1.0236, 0.8085], ["H", "4c", 0.2071, 0.5761, 0.1425], ["H", "4c", 0.236, 0.8917, 0.384], ["H", "4c", 0.2508, 0.4102, 0.0065], ["C", "4c", 0.0107, 0.7104, 0.804], ["C", "4c", 0.0134, 0.9323, 0.7297], ["C", "4c", 0.0466, 0.0489, 0.2472], ["C", "4c", 0.0518, 0.6858, 0.1327], ["C", "4c", 0.0699, 0.0306, 0.6464], ["C", "4c", 0.0871, 0.8942, 0.1659], ["C", "4c", 0.1207, 0.668, 0.532], ["C", "4c", 0.1247, 0.8557, 0.6343], ["C", "4c", 0.1705, 0.5007, 0.5263], ["C", "4c", 0.1789, 0.8754, 0.7305], ["C", "4c", 0.2101, 0.4053, 0.0835], ["C", "4c", 0.2245, 0.519, 0.6213], ["C", "4c", 0.2286, 0.7075, 0.7236], ["O", "4c", 0.2166, 0.2145, 0.188], ["F", "4c", 0.063, 0.2166, 0.9461]], "relaxed_in": "r²SCAN+rVV10", "starting_structure": "a measured one from the Crystallography Open Database"}, "values": {"electron_mass_mₑ": 48, "electron_masses_by_direction_mₑ": {"along c": 17, "along b": "over 50", "along a": "over 50"}, "electron_density_of_states_mass_mₑ": 16, "effective_density_of_conduction_states_at_300_K_per_cm3": 1.7e+21, "conduction_bottom_at": "zone-boundary point k = (0.5, 0.5, 0)", "distance_to_the_next_conduction_band_eV": 0.82, "hole_mass_mₑ": 8.0, "hole_masses_by_direction_mₑ": {"at 23° from [101]": 5.3, "along b": 9.6, "at 21° from [10−1]": 12}, "hole_density_of_states_mass_mₑ": 5.6, "effective_density_of_valence_states_at_300_K_per_cm3": 3.3e+20, "valence_top_at": "zone-boundary point k = (1, 0, −0.5)", "distance_to_the_next_valence_band_eV": 0.04}, "ground_state": {"method": "r²SCAN+rVV10", "program": "dft", "energy_above_hull_meV_per_atom": 191, "magnetic_order": "none"}, "notes_on_the_results": {"notes": ["Electrons, whose edge lies at the zone-boundary point k = (0.5, 0.5, 0): 17.1 mₑ along c, 280 along b and 9900 along a, with a harmonic mean of 48.4. Their density-of-states mass, with all bands and valleys, is 16.4 mₑ. At the edge's own wavevector, the next band lies 0.94 eV higher. Among the states within 0.1 eV of the edge, that vertical distance falls to about 0.82 eV."], "on_the_method": {"known_error": "We have no test on crystals of molecules or on bands as narrow as its electrons' and holes', whose masses depend strongly on the functional, and whose real carriers often hop as small polarons."}}, "run_times": {"this_property": ["r²SCAN+rVV10 single point with band energies, 5 runs (57 atoms, 25 k-points): from 11 s (bands at 1 k-point) to 1.8 min (bands at 320 k-points) on 16 vCPUs (AMD EPYC), summing to 4.7 min.", "BoltzTraP2, band interpolation and Boltzmann transport (57 atoms, 4 bands, 110 irreducible k-points): 3 s on 4 vCPUs (AMD EPYC).", "Together these used 75 vCPU-minutes."]}}